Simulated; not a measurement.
{"formula": "CuAl5Se8", "space_group": "C2", "property": "spin–orbit splittings at the band edges", "method": {"name": "r²SCAN with spin–orbit coupling", "program": "dft", "known_error": "In our tests on 11 semiconductors with no atom heavier than tellurium, r²SCAN's split-off energies were typically 5% under the measured ones (in Carrier and Wei, arXiv:cond-mat/0403409), while its gaps are usually too narrow, and its spin splittings have had only one test against measurement (Sakano et al., arXiv:1205.3005)."}, "notes": ["The bands, and so the gap, were made self-consistent with spin–orbit coupling, with no atom moved.", "The remaining notes are on the crystal's structure and ground state.", "r²SCAN puts Cu's and Ag's filled d levels too high, so such a compound's gap is typically 0.6 to 1.1 eV too narrow, and can close."], "values": {"r²SCAN_gap_without_the_coupling_eV": 1.6, "r²SCAN_gap_with_the_coupling_eV": 1.58, "valence_top_at": "Γ", "conduction_bottom_at": "Γ", "valence_spin_splitting_meV": 0, "valence_spin_splitting_coefficient_α_eV_Å": 0.07, "conduction_spin_splitting_meV": 0, "conduction_spin_splitting_coefficient_α_eV_Å": 0.1}, "structure": {"cell": {"a": 7.825, "b": 10.919, "c": 7.829, "beta": 90.22}, "sites": [["Cu", "2a", 0, 0, 0], ["Al", "2a", 0, 0.5138, 0], ["Al", "2b", 0, 0.502, 0.5], ["Al", "2b", 0, 0.9884, 0.5], ["Al", "4c", 0.2379, 0.7514, 0.2439], ["Se", "4c", 0.0023, 0.3729, 0.2481], ["Se", "4c", 0.0131, 0.8698, 0.7503], ["Se", "4c", 0.2462, 0.1287, 0.4942], ["Se", "4c", 0.2479, 0.1322, 0.0074]], "relaxed_in": "r²SCAN", "starting_structure": "a guess, made by putting other elements into another crystal's structure, and relaxing or resizing it with learned potentials"}, "ground_state": {"method": "r²SCAN", "program": "dft", "energy_above_hull_meV_per_atom": 0, "magnetic_order": "none"}, "notes_on_the_results": {"notes": ["Without the coupling, neither edge is a threefold level that lies clear of the other bands, so no split-off energy is given.", "Spins at the valence edge: the band's two branches lie within 1 meV of each other. Near Γ they part by 2αk, with a linear coefficient α of 0.07 eV Å along [2 0 3] and under 0.05 across it. The spins point towards the point or away from it, in a radial pattern, one way where k lies along [0 1 0] and the other way where it lies across that. Their component along any one axis makes up at most 64% of their squared length, with each direction of k weighted by its splitting squared. Rashba's pattern makes up 10% of the spins' squared length, with the same weights.", "Spins at the conduction edge: the band's two branches lie within 1 meV of each other. Near Γ they part by 2αk, with a linear coefficient α of 0.10 eV Å along [0 0 1], under 0.05 along [1 0 0], and next to nothing at right angles to both. The spins circle round the point at right angles to k, in Rashba's pattern. Their component along any one axis makes up at most 84% of their squared length, with each direction of k weighted by its splitting squared. Rashba's pattern makes up 86% of the spins' squared length, with the same weights."]}, "run_times": {"this_property": ["r²SCAN+SOC single point with band energies (14 atoms, 30 k-points, with a search for the band edges over many further k-points): 71 s on 16 vCPUs (AMD EPYC)."]}}